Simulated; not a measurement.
{"formula": "BiSb", "space_group": "P2/m", "property": "optical response and colour of a metal", "method": {"name": "r²SCAN+rVV10", "program": "dft", "known_error": "In our tests on 21 metals, its reflectance near 633 nm missed the measured one by 4 percentage points in the median, but by 19 to 28 in copper, TiN and AuAl₂, and in an earlier test by 38 in VN."}, "notes": ["The spectrum is that of independent particles, without local fields or spin–orbit coupling. The free electrons' damping isn't calculated, but taken as 0.1 eV. The transitions between bands are smeared by 0.1 eV, and their lifetimes, which would smooth peaks and dips, are left out.", "A reflectance is a flat surface's at normal incidence, and the colour is that of its mirror reflection in daylight. They and ε are means over polarisations. The film is free-standing and has that mean ε, and the sunlight is AM1.5G. The sphere is far smaller than the wavelength, and a value for a range is a mean over photon energy.", "Local fields would change ε most for light polarised perpendicular to its layers.", "The lowest plasmon is taken as the first energy at which ε₁ rises through zero with an ε₂ under 2, or under 5 if that zero is sharp. The strongest peak of energy loss can lie far higher. Over 8 eV ε₁ often grazes zero, so the plasmon can be many eV wide, and another zero could have counted. Its energy hasn't been tested against measurement."], "caution": "The crystal's structure or ground state is in some doubt; see the notes after the results.", "structure": {"cell": {"a": 4.667, "b": 4.43, "c": 6.495, "beta": 94.9}, "sites": [["Bi", "2m", 0.0328, 0, 0.2367], ["Sb", "2n", 0.4676, 0.5, 0.2768]], "relaxed_in": "r²SCAN+rVV10", "starting_structure": "a calculated one from the Alexandria database"}, "values": {"unscreened_plasma_energy_of_free_electrons_eV": 1.97, "least_unscreened_plasma_energy_over_polarisations_eV": 1.83, "polarisation_of_plasmon_and_onset": "in the direction in which the crystal conducts best", "lowest_plasmon_eV": 14.48, "interband_onset_eV": null, "reflectance_percent": {"450 nm": 77, "550 nm": 74, "633 nm": 69, "650 nm": 69}, "permittivity_at_633_nm": {"ε1": -7.3, "ε2": 43}, "interband_ε2": {"0.5 eV": 75, "0.75 eV": 59, "1 eV": 58, "1.25 eV": 63, "1.5 eV": 50, "2 eV": 43, "3 eV": 11, "5 eV": 4.1}, "plasmonic_quality_−ε1/ε2_at_633_nm": 0.17, "colour_CIELAB": {"L*": 88, "a*": -2, "b*": -3, "C*": 4}, "sunlight_absorbed_by_an_opaque_piece_percent": 30, "daylight_through_a_10_nm_film_percent": 9, "width_of_hyperbolic_range_eV": 0.0, "absorption_of_a_small_sphere_in_water_um2_per_um3": {"400 to 700 nm": 7.4, "700 to 1350 nm": 2.4}, "mean_interband_ε2_from_800_to_2500_nm": 60}, "ground_state": {"method": "r²SCAN+rVV10", "program": "dft", "energy_above_hull_meV_per_atom": 14, "magnetic_order": "none"}, "notes_on_the_results": {"notes": ["The free electrons' plasma energy is 1.97 eV (2.1 along b, 1.9 at 11° from a and 1.8 at 16° from c). The plasmon is given for light polarised in the direction in which the crystal conducts best. That polarisation's ε₁ first rises through zero at 0.12 eV, but with an ε₂ of 248 that is too damped to count as a plasmon. The lowest zero that is sharp, or has little loss, is the plasmon at 14.48 eV.", "Up to 8 eV, the mean ε₂ of the transitions between bands has local peaks of 6.1 at 5.4 eV and 4.1 at 7.2 eV. For light polarised in the direction in which the crystal conducts best, the ε₂ of the transitions between bands is already over 1 at 0.3 eV, the lowest energy that is looked at, so no onset is given. A clear window, in which it stays under 1 just above the plasmon, is looked for only where the plasmon lies under 5 eV.", "At 633 nm, by axis, ε is −19 + 41i along b, −16 + 40i at 44° from a and 14 + 49i at 39° from c. Depending on the polarisation, the reflectance runs from 64 to 73%, a contrast of 9 points.", "Between 0.5 and 5 eV, a small sphere of it in water absorbs with its most prominent peak at 4.69 eV, where its cross-section for each volume is 137 μm² per μm³ and ε is −3.6 + 3.4i for the polarisation that absorbs most. The sphere's plasmon needs ε₁ near −3.5 and a small ε₂.", "From 1.24 eV to 2.13 eV, ε₁ is negative for one polarisation and positive for another. But to count as hyperbolic it has to be larger in size than ε₂ in both, and no such range is 0.05 eV wide. Within that stretch it comes nearest at 1.87 eV, where ε is −17 + 45i along b and 18 + 46i at 42° from a.", "The remaining notes are on the crystal's structure and ground state.", "The crystal lies 14 meV per atom above another structure of this formula, one from the Materials Project in space group R3m."]}, "run_times": {"this_property": ["r²SCAN+rVV10 single point with independent-particle optics (4 atoms, 432 k-points, 216-point k-mesh for the optics, 68 bands, k·p interpolation between the k-points): 59 s on 4 vCPUs (AMD EPYC)."]}}